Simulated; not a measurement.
{"formula": "BaTeO3", "space_group": "Pnma", "property": "electric field gradients and quadrupole couplings", "method": {"name": "r²SCAN", "program": "dft", "known_error": "In our tests on 74 crystals, 83 quadrupole couplings of various elements lay typically 10% from the measured ones, and within 25% four times in five, though small ones can be far off."}, "notes": ["The gradients are for atoms at rest. Vzz is the tensor's principal value of largest size. A coupling is the size of eQVzz/h, for the isotope's tabulated quadrupole moment Q (Stone, IAEA, INDC(NDS)-0833, 2021). A site's number counts its element's sites in the structure's order.", "Spin–orbit coupling is left out, which can move the gradients at and beside Te. In our tests it moved some heavy elements' by next to nothing, and Bi's in Bi₂Se₃ by over half.", "The remaining notes are on the crystal's structure and ground state.", "The gap in r²SCAN is typically 20 to 30% too narrow, by our tests."], "caution": "Some of these results are doubtful; see the notes after them.", "structure": {"cell": {"a": 14.916, "b": 6.149, "c": 12.374}, "sites": [["Ba", "4c", 0.0062, 0.25, 0.1382], ["Ba", "4c", 0.1937, 0.25, 0.8567], ["Ba", "4c", 0.485, 0.25, 0.8722], ["Te", "4c", 0.1612, 0.25, 0.3865], ["Te", "4c", 0.3147, 0.25, 0.1508], ["Te", "4c", 0.361, 0.25, 0.5958], ["O", "4c", 0.0417, 0.25, 0.4248], ["O", "4c", 0.3433, 0.25, 0.0043], ["O", "4c", 0.4761, 0.25, 0.6543], ["O", "8d", 0.1171, 0.52, -0.0007], ["O", "8d", 0.1168, 0.5238, 0.7112], ["O", "8d", 0.1566, 0.0185, 0.2884]], "relaxed_in": "r²SCAN", "starting_structure": "a measured one from the Crystallography Open Database"}, "values": {"sites": {"Ba1": {"Vzz_1e21_V_per_m2": 4.47, "asymmetry": 0.23, "isotope": "137Ba", "quadrupole_coupling_size_MHz": 25.5, "highest_NQR_line_MHz": 12.9}, "Ba2": {"Vzz_1e21_V_per_m2": -3.51, "asymmetry": 0.21, "isotope": "137Ba", "quadrupole_coupling_size_MHz": 20.0, "highest_NQR_line_MHz": 10.1}, "Ba3": {"Vzz_1e21_V_per_m2": -11.3, "asymmetry": 0.96, "isotope": "137Ba", "quadrupole_coupling_size_MHz": 64.3, "highest_NQR_line_MHz": 36.8}, "Te1": {"Vzz_1e21_V_per_m2": -41.6, "asymmetry": 0.12}, "Te2": {"Vzz_1e21_V_per_m2": -40.9, "asymmetry": 0.2}, "Te3": {"Vzz_1e21_V_per_m2": -45.8, "asymmetry": 0.04}, "O1": {"Vzz_1e21_V_per_m2": 10.6, "asymmetry": 0.18, "Vzz_axis": "towards a neighbouring Te", "isotope": "17O", "quadrupole_coupling_size_MHz": 6.53, "highest_NQR_line_MHz": 1.95}, "O2": {"Vzz_1e21_V_per_m2": 9.47, "asymmetry": 0.42, "Vzz_axis": "towards a neighbouring Te", "isotope": "17O", "quadrupole_coupling_size_MHz": 5.86, "highest_NQR_line_MHz": 1.7}, "O3": {"Vzz_1e21_V_per_m2": 11.5, "asymmetry": 0.26, "Vzz_axis": "towards a neighbouring Te", "isotope": "17O", "quadrupole_coupling_size_MHz": 7.13, "highest_NQR_line_MHz": 2.11}, "O4": {"Vzz_1e21_V_per_m2": 9.54, "asymmetry": 0.22, "Vzz_axis": "towards a neighbouring Te", "isotope": "17O", "quadrupole_coupling_size_MHz": 5.91, "highest_NQR_line_MHz": 1.76}, "O5": {"Vzz_1e21_V_per_m2": 9.98, "asymmetry": 0.22, "Vzz_axis": "towards a neighbouring Te", "isotope": "17O", "quadrupole_coupling_size_MHz": 6.17, "highest_NQR_line_MHz": 1.83}, "O6": {"Vzz_1e21_V_per_m2": 10.9, "asymmetry": 0.06, "Vzz_axis": "towards a neighbouring Te", "isotope": "17O", "quadrupole_coupling_size_MHz": 6.73, "highest_NQR_line_MHz": 2.02}}}, "ground_state": {"method": "r²SCAN", "program": "dft", "energy_above_hull_meV_per_atom": 0, "magnetic_order": "none"}, "notes_on_the_results": {"notes": ["By Löwdin's projections, O1's p orbital along the axis of Vzz holds 1.46 electrons, and the two across it 1.77 each on average; O3's p orbital along the axis of Vzz holds 1.45 electrons, and the two across it 1.77 each on average; O6's p orbital along the axis of Vzz holds 1.47 electrons, and the two across it 1.78 each on average. These counts move charge from anions to cations, so they compare only between sites with like neighbours, and to about 0.03 electron. In our tests such counts followed large changes of a gradient, but not always those of about 10%.", "Where the asymmetry is near 1, Vzz's sign and axis say little."]}, "run_times": {"this_property": ["r²SCAN single point with electric field gradients (60 atoms, 40 k-points): 42 s on 16 vCPUs (AMD EPYC).", "r²SCAN single point (60 atoms, 40 k-points): 75 s on 16 vCPUs (AMD EPYC).", "Together these used 31 vCPU-minutes."]}}